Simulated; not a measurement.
{"step": "SiH2Cl2* → SiH2Cl* + Cl*", "covered_by": "Si*, 18 in the cell, or 14.5 a nm²", "face": "tetragonal WSi₂(112)", "about": "Part of a network of reactions for the thermal atomic layer deposition of WSi2 on itself. The slab was cut from the crystal at rev-vdW-DF2's lattice (a = 3.226, c = 7.858 Å), and is 8.4 Å thick, with its lowest 57% of atoms held and Si outermost. In rev-vdW-DF2 it had the lowest surface energy of 19 endings of 9 low-index faces that aren't polar, each in its smallest cell, at chemical potentials midway between those of the film's equilibria with its two neighbouring solids. In rev-vdW-DF2's tests of this slab with Cl, CO and an adatom, a finer k-mesh than the energies' moved an energy of adsorption by up to 0.005 eV (0.3%), a wider cell (where the site was the same) by 0.04 eV (2.4%), and more held layers by 0.09 eV (5.5%), where the percentages are of those energies' mean size. Its outer atoms shift off their symmetric places, in patterns that lie within 0.02 eV a cell of one another. The film is taken to be this form of the crystal, though it may grow in another, or be amorphous.", "method": "Plane-wave PAW DFT in our DFT code. rev-vdW-DF2 made the structures and vibrations, from starts that learned potentials proposed, and r²SCAN+rVV10, optB88-vdW and RPBE are single points on those structures. optB88-vdW is close kin to rev-vdW-DF2, so their agreement shows little. RPBE has no dispersion, so it binds large fragments too weakly, to the slab and to each other. A star marks what is adsorbed. Energies are electronic, with no zero-point energy unless they say so. PET-MAD ran with D3 dispersion. The slab is W24Si60, with its lowest 48 atoms held, in a cell of 1.24 nm² by 30 Å, with a dipole correction. Its k-mesh is 2×2 shifted for structures and 3×3 for energies, which are extrapolated from a Gaussian smearing of 0.2 eV. Each energy had a search for lower electronic states. rev-vdW-DF2's also tested for a magnet, and the other methods have spin only where it found one. In a bond or a structure the slab's atoms are marked (s) and the layer's (l), and z is from the slab's highest atom under the layer alone. Atoms count as bonded within 1.22 times the sum of their covalent radii plus 0.1 Å, and hollows of different stacking aren't told apart. Wavenumbers are with the slab held still, so by the reduced mass the stretch of a bond to one of its atoms is too low, by up to about half where that atom is much the lighter. The layer is held still too, so the stretch of a heavy atom's bond to one of its light atoms can be several times too low. The layer serves as the surface. Its atoms stay near their places in the lowest arrangement found in which all touch the slab, and none of the slab's moves by over about 1.8 Å. Each energy is taken against that layer alone. Whatever the equation names is added to the whole layer. Whether such a layer would form, or last at a process's temperature, isn't tested here. Each reactant and product is at its lowest found, in a cell of its own with the whole layer. But SiH2Cl2* was sought by landing the free molecule, so a lower form may lie behind a barrier. A path may pass through such a form, and the values still count from the given one.", "the_layer_alone_in_rev-vdW-DF2": {"copies_by_their_bonds": {"Si to 1 Si": 7, "Si to 2 Si and 1 W": 6, "Si to 2 Si": 2, "Si to 1 Si and 1 W": 1, "Si to 3 Si and 1 W": 1, "Si to 3 Si": 1}, "contacts_of_bonding_length_between_copies": {"Si–Si": 27}, "it_rebuilds_the_face": "It moves atoms of the slab by up to about 1.4 Å."}, "search": "The learned potential PET-MAD began 36 scans and 80 guesses with the bonds half made, and refined the lowest. DFT tried 2 of its lowest paths, and a lower one may exist. Moves between sites are taken to be faster than the step.", "known_errors": ["Against 15 barriers of small molecules on Ru, Rh, Ir and NiAl, derived from measurements (three are those of functionals that match molecular beams, one of them RPBE), the mean absolute error was 0.41 eV (46% of the mean size) in rev-vdW-DF2, 0.50 (55%) in r²SCAN+rVV10, 0.35 (39%) in optB88-vdW and 0.16 (18%) in RPBE. On average rev-vdW-DF2 put the 7 from the gas 0.56 eV (77%) too low, the 5 splittings on the surface 0.29 eV (31%) too low and the 3 recombinations 0.28 eV (22%) too high. In rev-vdW-DF2, 29 differences between them of over 0.2 eV (0.87 on average) were 58% off, and 86% had the right sign. So rev-vdW-DF2 missed our pass mark (0.2 eV and 25%, with differences under 50% off and 85% right in sign). RPBE met it. Trends between faces are barely tested. No measured case had a halogen, a precursor or a large ligand, or was on Mo or a silicide.", "That check is of clean faces. Among spectators only two values were checked, water's binding among O on Ru and CO's barrier to burning among O on Rh (with 0.44 of a layer, against the measured 0.5), and the mean absolute error was 0.18 eV (20% of the mean size) in rev-vdW-DF2, 0.33 (37%) in r²SCAN+rVV10, 0.18 (21%) in optB88-vdW and 0.27 (30%) in RPBE. These are too few for a pass.", "A lower arrangement may exist. A fragment that is no step's reactant has seldom had such a start.", "Of 161 random states and tops on covered faces, a search twice as long from another seed found one lower by over 0.1 eV for 29 (18%), by 1.12 eV at most, and only a higher one for 25. It found one for 1 of the 2 that had none.", "In 14 random cases with no spin in the narrower cells, VASP's r²SCAN+rVV10 gave the saddles' heights over their two ends within 0.008 eV of this program's on average (1.0% of their mean size), and 0.04 eV at worst."], "outcome": "The top is a saddle that was converged on DFT's forces, with a negative curvature along its mode. DFT relaxations from its two sides gave the structures before and after it. Those could stop at 0.05 eV/Å, so either may be a shelf and no true minimum.", "top_above_the_reactants_eV": {"covered": {"rev-vdW-DF2": 0.57, "r²SCAN+rVV10": 0.58, "optB88-vdW": 0.57, "RPBE": 0.62, "range": "0.05 eV, 9% of their mean size (0.01 eV without RPBE)"}, "clean": {"rev-vdW-DF2": 0.48, "r²SCAN+rVV10": 0.58, "optB88-vdW": 0.49, "RPBE": 0.61}}, "top_above_the_free_molecule_eV": {"clean": {"rev-vdW-DF2": 0.1, "r²SCAN+rVV10": 0.19, "optB88-vdW": 0.03, "RPBE": 0.78}}, "top_above_the_products_eV": {"covered": {"rev-vdW-DF2": 1.83, "r²SCAN+rVV10": 1.89, "optB88-vdW": 2.23, "RPBE": 1.83, "range": "0.40 eV, 21% of their mean size (0.40 eV without RPBE)"}, "clean": {"rev-vdW-DF2": 1.74, "r²SCAN+rVV10": 1.99, "optB88-vdW": 1.74, "RPBE": 1.85}}, "reaction_energy_eV": {"clean": {"rev-vdW-DF2": -1.27, "r²SCAN+rVV10": -1.41, "optB88-vdW": -1.26, "RPBE": -1.24}}, "rates": {"about": "By transition-state theory, at kT/h over the highest in free energy of the top and the two sides, with no tunnelling, diffusion or count of equivalent paths. Where two fragments meet, a constant is per site, and is to be multiplied by both coverages. The adsorbate's atoms vibrate harmonically on a rigid slab, with imaginary modes and those under 50 cm⁻¹ raised to that, which understates the entropy of what is loosely bound. They leave out the layer's own vibrations and the entropy of its arrangements.", "°C": [200, 300, 400], "forward": {"rev-vdW-DF2_zero_point_change_to_the_top_eV": -0.02, "rev-vdW-DF2_prefactor_over_the_top_at_300_°C_per_s": "7.8e+11", "log10_rate_constant_per_s": {"rev-vdW-DF2": [6.0, 7.0, 7.8], "r²SCAN+rVV10": [5.9, 6.9, 7.7], "optB88-vdW": [5.9, 7.0, 7.7], "RPBE": [5.5, 6.6, 7.4], "range": [0.5, 0.4, 0.4], "range_without_RPBE": [0.1, 0.1, 0.1]}}, "from_the_gas": {"about": "Of an ideal gas that is trapped at every collision, and then either leaves or takes this step, on 15 sites a nm².", "collisions_per_site_and_s_at_10_Pa": [8000.0, 7300.0, 6700.0], "log10_chance_per_collision": {"rev-vdW-DF2": [-4.0, -3.8, -3.7], "r²SCAN+rVV10": [-3.8, -3.7, -3.5], "optB88-vdW": [-3.0, -3.0, -3.0], "RPBE": [-10.5, -9.2, -8.3], "range": [7.5, 6.2, 5.3], "range_without_RPBE": [1.0, 0.8, 0.7]}}}, "in_rev-vdW-DF2": {"apart": {"SiH2Cl2*": "no bond to the slab", "Cl*": "Cl to 1 Si", "SiH2Cl*": "Si to 1 Si"}, "along_the_path": {"before": {"eV_against_the_top_on_the_structures_mesh": -0.61, "parting_Si2–Cl5_Å": 2.06, "bonded": "no bond to the slab"}, "top": {"eV_against_the_top_on_the_structures_mesh": 0.0, "parting_Si2–Cl5_Å": 2.21, "bonded": "Si to 1 Si"}, "after": {"eV_against_the_top_on_the_structures_mesh": -1.6, "parting_Si2–Cl5_Å": 3.94, "bonded": "Si to 1 Si; Cl to 1 Si"}}, "at_the_top": {"bonds_to_the_slab_Å": {"Si2–Si(l)": [2.55]}, "own_bonds_Å": {"Cl1–Si2": 2.18, "Si2–H3": 1.49, "Si2–H4": 1.49, "Si2–Cl5": 2.21}, "bader_charge_e": -0.3, "bader_charges_e": {"Cl1": -0.74, "Si2": 2.42, "H3": -0.63, "H4": -0.63, "Cl5": -0.71}, "work_function_eV": {"the_layer_alone": 4.77, "with_it": 5.37}, "wavenumbers_cm-1": "79i 15 36 45 95 113 185 334 396 521 661 912 933 2125 2139", "structure_Å": "Cl1 0.00 0.00 4.67; Si2 -0.59 -2.04 5.18; H3 0.58 -2.82 5.69; H4 -1.36 -1.58 6.37; Cl5 -2.23 -3.40 4.59; Si(l) 0.03 -2.60 2.77"}}, "notes": ["SiH2Cl2* is taken as it lands from the gas, with no full bond from its Si to the slab. A form with one may be much lower, and may be the one in which it lands on another face."], "doubts": ["Some of these results are doubtful; see the notes after them."], "notes_on_the_results": {"doubts": ["SiH2Cl2* moves an atom of the slab or the layer by 1.25 Å, so it doesn't simply lie on the face as that was cut.", "In rev-vdW-DF2 3 of 6 starts of SiH2Cl2* didn't stay as they were. The lowest of those moved an atom of the surface by 1.8 Å, 0.36 eV above the given state.", "Cl* moves an atom of the slab or the layer by 1.48 Å, so it doesn't simply lie on the face as that was cut.", "SiH2Cl* moves distant atoms of the slab or the layer by up to 0.58 Å, so its energy may include a change of the face itself.", "The top moves distant atoms of the slab or the layer by up to 0.42 Å, so its energy may include a change of the face itself."]}, "run_times": ["a search for a fragment's layers with the learned potential PET-MAD (113 atoms): 3,032 s on 16 vCPUs (AMD EPYC).", "anneals by molecular dynamics, and relaxations with a learned potential, and not DFT (102 atoms): 103 s on one shared H100.", "relaxations with a learned potential, and not DFT (102 atoms): 2 s on one shared H100.", "rev-vdW-DF2 relaxation of a slab in our DFT code, 5 runs (102 atoms): 54 to 123 s each on 16 vCPUs (AMD EPYC).", "rev-vdW-DF2 single point on a slab in our DFT code, with a search for lower electronic states, 4 runs (102 to 107 atoms): 35 to 507 s each on 16 vCPUs (AMD EPYC, Intel Xeon).", "a search for a fragment's poses with the learned potential PET-MAD (107 atoms): 823 s on 16 vCPUs (AMD EPYC).", "a search for a step's saddles with the learned potential PET-MAD, 2 runs (107 atoms): 2,226 to 5,307 s each on 16 vCPUs (AMD EPYC, Intel Xeon).", "rev-vdW-DF2 search for a saddle and its ends in our DFT code, with the learned potential PET-MAD choosing the steps (107 atoms): 1,560 s on 16 vCPUs (Intel Xeon).", "r²SCAN+rVV10 single point on a slab in our DFT code, with a search for lower electronic states, 2 runs (102 to 107 atoms): 143 to 231 s each on 16 vCPUs (AMD EPYC, Intel Xeon).", "optB88-vdW single point on a slab in our DFT code, with a search for lower electronic states, 2 runs (102 to 107 atoms): 82 to 178 s each on 16 vCPUs (Intel Xeon).", "RPBE single point on a slab in our DFT code, with a search for lower electronic states, 2 runs (102 to 107 atoms): 34 to 81 s each on 16 vCPUs (AMD EPYC, Intel Xeon).", "rev-vdW-DF2 force constants of an adsorbate by finite differences in our DFT code (107 atoms): 376 s on 16 vCPUs (AMD EPYC)."]}